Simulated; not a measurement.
{"conductor": "Mo (bcc)", "boundary": "Σ11 (7 7 10)/(1 1 14)[1-10] asymmetric tilt boundary", "disorientation_deg": 50.5, "series": ["The resistance of grain boundaries in Mo (bcc): the misorientation of the (113) twin, on other planes through [1-10]", "The resistance of the Σ11 (7 7 10)/(1 1 14)[1-10] asymmetric tilt boundary in cubic conductors"], "method": "Landauer transmission at zero bias between two semi-infinite perfect crystals, from plane-wave PAW DFT in our DFT code, in r²SCAN, PBEsol and LAK (the meta-GGA of Lebeda, Aschebrock and Kümmel), all on one structure. The junction's potential comes from a slab of 246 atoms, with about 15 Å or more of each crystal, k-points that span 38 Å or more, a Gaussian smearing of 0.1 eV and no search for lower electronic states. Each crystal's potential comes from a bulk run of its own. The plane waves fade out smoothly around 450 eV in r²SCAN, 300 eV in PBEsol and 570 eV in LAK. The conductance per area, G, is averaged over the electrons' energies at 300 K, with the atoms at rest, and is summed over 374 inequivalent k-points in r²SCAN, which the program refined. With G₁ and G₂ the perfect crystals' ballistic conductances, the specific resistance is 1/G − (1/G₁ + 1/G₂)/2, a formula that takes the arriving electrons' directions to be randomised. 1 fΩ m² is 10⁻¹⁵ Ω m². In r²SCAN, PBEsol and LAK we left out the program's second self-consistent run, at 300 K and on refined k-points.", "structure_found_by": "The clean boundary is flat, ordered and at 0 K. 1,710 trials on interatomic potentials, ranked by the learned potential PET-MAD, proposed its forms. r²SCAN relaxed the best in a periodic bicrystal, whose boundaries are about 13 Å apart, and this is the lowest that ended soundly, or the simplest that ties with it. It was then set between two perfect crystals at r²SCAN's lattice, which were held at the offset of that bicrystal's grains, and r²SCAN relaxed the 25 Å between them again, in a slab with about 7 Å or more of each.", "tests": "On 15 ordered grain boundaries in 11 conductors, 25 Å of each crystal in the slab changed the resistance by at most 0.5%. Relaxing a region about 10 Å thicker around each of those boundaries changed its resistance by at most 2%. As a second code, SIESTA with TBtrans repeated 200 of our smaller ordered boundaries in PBEsol, on the same structures and by the same formula. Of those, 95 had a guest, and 183 were drawn at random. It gave no result on 2 more. Our DFT code's whole resistance differed from SIESTA's by a median 1.3%, and by at most 20%.", "lab_check": "This method missed its lab check. As a share of what measured polycrystals show for each boundary crossed, which is itself uncertain by up to twofold, the median resistance of clean coincidence boundaries was about 90% in Al, 20% in Cu and 20% in Ni. Against less certain measurements it was about 50% in Au and 80% in Mo. Aluminium's coherent twin resisted 9 times as much as in its one measurement, in each of two programs. Earlier studies by this method missed too, as real boundaries in bulk metals resisted more than the calculated ones.", "doubts": ["Some of these results are doubtful; see the notes after them."], "results": {"r²SCAN": {"specific_resistance_fOhm_m2": 1.0, "conductance_per_fOhm_m2": 0.5493, "perfect_crystal's_ballistic_conductance_per_fOhm_m2": {"lower grain": 1.21, "upper grain": 1.24}, "percent_of_channels_reflected": {"lower grain": 54.4, "upper grain": 55.5}, "percent_that_must_reflect_for_want_of_a_channel_at_the_same_wavevector_of_this_cell": {"lower grain": 6.0, "upper grain": 8.0}, "program's_estimate_of_the_k_sum's_error_in_the_conductance_percent": 0.8}, "PBEsol": {"specific_resistance_fOhm_m2": 0.959, "conductance_per_fOhm_m2": 0.5704, "perfect_crystal's_ballistic_conductance_per_fOhm_m2": {"lower grain": 1.25, "upper grain": 1.27}, "percent_of_channels_reflected": {"lower grain": 54.2, "upper grain": 55.2}, "percent_that_must_reflect_for_want_of_a_channel_at_the_same_wavevector_of_this_cell": {"lower grain": 6.0, "upper grain": 8.0}, "program's_estimate_of_the_k_sum's_error_in_the_conductance_percent": 0.7}, "LAK": {"specific_resistance_fOhm_m2": 1.06, "conductance_per_fOhm_m2": 0.5246, "perfect_crystal's_ballistic_conductance_per_fOhm_m2": {"lower grain": 1.16, "upper grain": 1.19}, "percent_of_channels_reflected": {"lower grain": 54.7, "upper grain": 56.1}, "percent_that_must_reflect_for_want_of_a_channel_at_the_same_wavevector_of_this_cell": {"lower grain": 5.0, "upper grain": 8.0}, "program's_estimate_of_the_k_sum's_error_in_the_conductance_percent": 0.8}}, "range_across_methods_as_percent_of_their_mean": 9.7, "resistivity_that_one_such_boundary_across_a_line_every_10_nm_would_add_uOhm_cm": {"r²SCAN": 10.0, "PBEsol": 9.59, "LAK": 10.6}, "copper_calculated_likewise": {"boundary": "Σ5 (210)[001] symmetric tilt boundary", "specific_resistance_fOhm_m2": {"r²SCAN": 0.142, "PBEsol": 0.14, "LAK": 0.146}, "this_boundary's_over_that": {"r²SCAN": 7.0, "PBEsol": 6.8, "LAK": 7.3}}, "the_boundary": {"about": "In r²SCAN, for the clean boundary in the periodic bicrystal. A bond joins atoms within 3.8 Å. An atom is disturbed if its neighbours lie, as a root mean square, over a tenth of the shortest bond from their places in either grain.", "lattice_constants_A": [3.151, 3.151, 3.151], "energy_J_m2": 2.154, "excess_volume_A3_per_A2": 0.26, "repeat's_area_A2": 69.8, "the_boundary's_plane_is": "no mirror or glide plane", "disturbed_atoms_per_nm2": 30.1, "net_bonds_missing_per_nm2": 10.0, "shortest_distances_A": {"bicrystal": {"Mo–Mo": 2.43}, "bulk": {"Mo–Mo": 2.73}}}, "its_electrons": {"method": "r²SCAN", "percent_reflected_at_0.15_eV_below_the_Fermi_level_at_it_and_0.15_eV_above": [55, 55, 56], "least_and_most_Bader_charge_e": {"between_the_crystals": {"Mo": [-0.15, 0.22]}, "in_the_lower_crystal": {"Mo": 0.0}}}, "structure": {"repeat_in_the_plane_A": [[4.4559, 0.0, 0.0], [0.0, 15.6749, 0.0]], "lower_crystal": {"fills_the_heights_below_A": 0.601, "vectors_A": [[-4.4559, 0.0, 0.0], [0.0, -15.6749, 0.0], [2.2279, -6.4916, 0.2239]], "atoms_A": [["Mo", 3.342, 11.083, 6.534]]}, "atoms_between_A": [["Mo", 3.342, 7.446, 0.719], ["Mo", 1.114, 0.957, 0.942], ["Mo", 3.342, 10.139, 1.166], ["Mo", 1.114, 3.638, 1.394], ["Mo", 3.342, 12.829, 1.611], ["Mo", 1.114, 6.328, 1.827], ["Mo", 3.342, 15.515, 2.054], ["Mo", 1.114, 9.024, 2.277], ["Mo", 3.342, 2.53, 2.503], ["Mo", 1.114, 11.72, 2.72], ["Mo", 3.342, 5.216, 2.949], ["Mo", 1.114, 14.411, 3.173], ["Mo", 3.342, 7.91, 3.392], ["Mo", 1.114, 1.415, 3.627], ["Mo", 3.342, 10.608, 3.838], ["Mo", 1.114, 4.103, 4.072], ["Mo", 3.342, 13.302, 4.295], ["Mo", 1.114, 6.795, 4.511], ["Mo", 3.342, 0.313, 4.748], ["Mo", 1.114, 9.502, 4.951], ["Mo", 3.342, 2.992, 5.195], ["Mo", 1.114, 12.202, 5.408], ["Mo", 3.342, 5.683, 5.631], ["Mo", 1.114, 14.883, 5.876], ["Mo", 3.342, 8.382, 6.072], ["Mo", 1.114, 1.877, 6.33], ["Mo", 3.342, 11.093, 6.532], ["Mo", 1.114, 4.567, 6.765], ["Mo", 3.342, 13.787, 6.997], ["Mo", 1.114, 7.274, 7.187], ["Mo", 3.342, 0.78, 7.468], ["Mo", 1.114, 9.996, 7.628], ["Mo", 3.342, 3.461, 7.891], ["Mo", 1.114, 12.693, 8.114], ["Mo", 3.342, 6.15, 8.333], ["Mo", 1.114, 15.336, 8.614], ["Mo", 3.342, 8.862, 8.718], ["Mo", 1.114, 2.338, 9.02], ["Mo", 3.342, 11.612, 9.2], ["Mo", 1.114, 5.051, 9.406], ["Mo", 3.342, 14.246, 9.719], ["Mo", 1.114, 7.735, 9.793], ["Mo", 3.342, 1.227, 10.136], ["Mo", 1.114, 10.511, 10.274], ["Mo", 3.342, 3.945, 10.569], ["Mo", 1.114, 13.128, 10.887], ["Mo", 3.342, 6.641, 11.068], ["Mo", 3.342, 9.432, 11.275], ["Mo", 1.114, 0.146, 11.396], ["Mo", 1.114, 2.836, 11.644], ["Mo", 3.342, 12.01, 11.986], ["Mo", 1.114, 5.396, 11.981], ["Mo", 3.342, 14.592, 12.315], ["Mo", 1.114, 8.369, 12.315], ["Mo", 3.342, 1.859, 12.782], ["Mo", 1.114, 11.008, 13.175], ["Mo", 3.342, 4.492, 13.648], ["Mo", 3.342, 8.771, 13.761], ["Mo", 1.114, 13.549, 14.017], ["Mo", 1.114, 6.638, 14.066], ["Mo", 1.114, 2.155, 14.256], ["Mo", 3.342, -0.02, 14.54], ["Mo", 3.342, 11.306, 14.775], ["Mo", 1.114, 9.093, 15.222], ["Mo", 3.342, 6.78, 15.45], ["Mo", 1.114, 4.537, 15.474], ["Mo", 3.342, 2.401, 15.763], ["Mo", 1.114, 0.139, 15.971], ["Mo", 3.342, 13.618, 16.089], ["Mo", 1.114, 11.465, 16.331], ["Mo", 3.342, 9.245, 16.721], ["Mo", 1.114, 6.98, 16.989], ["Mo", 3.342, 4.72, 17.082], ["Mo", 1.114, 2.535, 17.328], ["Mo", 3.342, 0.319, 17.549], ["Mo", 1.114, 13.778, 17.688], ["Mo", 3.342, 11.599, 17.944], ["Mo", 1.114, 9.386, 18.258], ["Mo", 3.342, 7.143, 18.486], ["Mo", 1.114, 4.905, 18.662], ["Mo", 3.342, 2.696, 18.881], ["Mo", 1.114, 0.476, 19.076], ["Mo", 3.342, 13.941, 19.284], ["Mo", 1.114, 11.746, 19.514], ["Mo", 3.342, 9.529, 19.794], ["Mo", 1.114, 7.298, 20.049], ["Mo", 3.342, 5.066, 20.23], ["Mo", 1.114, 2.849, 20.452], ["Mo", 3.342, 0.635, 20.668], ["Mo", 1.114, 14.099, 20.863], ["Mo", 3.342, 11.9, 21.108], ["Mo", 1.114, 9.683, 21.357], ["Mo", 3.342, 7.457, 21.589], ["Mo", 1.114, 5.234, 21.804], ["Mo", 3.342, 3.015, 22.013], ["Mo", 1.114, 0.797, 22.224], ["Mo", 3.342, 14.261, 22.445], ["Mo", 1.114, 12.055, 22.671], ["Mo", 3.342, 9.84, 22.914], ["Mo", 1.114, 7.617, 23.155], ["Mo", 3.342, 5.395, 23.367], ["Mo", 1.114, 3.176, 23.587], ["Mo", 3.342, 0.959, 23.809], ["Mo", 1.114, 14.421, 24.025], ["Mo", 3.342, 12.209, 24.259], ["Mo", 1.114, 9.994, 24.489], ["Mo", 3.342, 7.774, 24.711], ["Mo", 1.114, 5.558, 24.937], ["Mo", 3.342, 3.339, 25.149], ["Mo", 1.114, 1.122, 25.366], ["Mo", 3.342, 14.583, 25.589], ["Mo", 1.114, 12.365, 25.813]], "upper_crystal": {"fills_the_heights_above_A": 25.934, "vectors_A": [[4.4559, 0.0, 0.0], [0.0, 15.6749, 0.0], [-2.2279, -2.2167, 0.2239]], "atoms_A": [["Mo", -1.114, 9.513, 19.776]]}}, "notes_on_the_results": {"doubts": ["In the transmission's longer slab r²SCAN leaves a force of 0.15 eV/Å on a relaxed atom."]}, "run_times": ["r²SCAN relaxation between two leads, in our DFT code (174 atoms): 319 s on 32 vCPUs (AMD EPYC).", "r²SCAN transmission in our DFT code (246 atoms): 5,734 s on 32 vCPUs (AMD EPYC).", "PBEsol transmission in our DFT code (246 atoms): 4,977 s on 32 vCPUs (AMD EPYC).", "LAK transmission in our DFT code, in which at least one calculation stopped for want of memory (246 atoms): 1,118 s on 32 vCPUs (AMD EPYC 9755).", "LAK transmission in our DFT code (246 atoms): 444 s on one H100."]}